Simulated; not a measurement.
{"formula": "CsSmGeSe4", "space_group": "P2_12_12_1", "property": "relaxed structure and ground state", "method": {"name": "vdW-DF3-opt2", "program": "VASP 6.6.1", "in_general": "The crystal is relaxed with density functional theory in VASP, a plane-wave PAW code, using vdW-DF3-opt2, a nonlocal van der Waals functional, with spin. DFT starts from a learned potential's guess (PET-MAD or PET-OMat) where that lies near the starting structure, and from the starting structure too where the guess goes far. A few collinear magnetic orders are tried wherever a moment survives, and the relaxation keeps the starting symmetry unless such an order lowers it. All this is at 0 K, for perfectly ordered crystals, without zero-point energy, spin–orbit coupling or a Hubbard U. VASP gives the energies, forces and stresses, and our own optimiser moves the atoms and the cell, with the stress corrected for the finite cutoff.", "caveats": ["Sm's empty 4f level may really lie below the conduction band, and narrow the gap.", "Holding 4f in the core can leave false steps in formation energy against La and Lu, which keep it in the valence. We haven't measured them in vdW-DF3-opt2. A frozen 4f shell overstates the lanthanides' contraction. In our r²SCAN tests against measured cells, insulators' volumes were typically 2% too large with Pr or Nd and 1 to 2% too small with Dy to Tm, against 0.5% too large with Y, La or Lu.", "Our PAW files hold the 4f electrons of Sm in the core, as those of a trivalent ion, so its 4f moments and levels are left out unless a method treats that shell by name."]}, "notes": ["Sm is calculated as trivalent, with its 4f electrons held in the core, so their moment and levels are left out."], "values": {"volume_Å3_per_atom": 30.81, "density_g_per_cm3": 5.17, "formation_energy_eV_per_atom": -1.171, "band_gap_eV": 1.51, "least_direct_gap_eV": 1.56, "magnetic_order_without_4f_moments": "none"}, "structure": {"cell": {"a": 6.697, "b": 7.071, "c": 18.218}, "sites": [["Cs", "4a", 0.0017, 0.0084, 0.0304], ["Sm", "4a", 0.2056, 0.515, 0.7266], ["Ge", "4a", 0.2117, 0.0196, 0.3367], ["Se", "4a", 0.0492, 0.7349, 0.8574], ["Se", "4a", 0.0669, 0.516, 0.0853], ["Se", "4a", 0.093, 0.2597, 0.8509], ["Se", "4a", 0.1031, 0.0856, 0.2153]], "relaxed_in": "vdW-DF3-opt2", "starting_structure": "a measured one from the Crystallography Open Database", "before_relaxation": {"space_group": "P2_12_12_1", "cell": {"a": 6.707, "b": 7.067, "c": 18.334}, "sites": [["Cs", "4a", 0.007, 0.0073, 0.0307], ["Sm", "4a", 0.2068, 0.5184, 0.7265], ["Ge", "4a", 0.2108, 0.0177, 0.3356], ["Se", "4a", 0.0556, 0.7395, 0.8564], ["Se", "4a", 0.0641, 0.5145, 0.0879], ["Se", "4a", 0.0958, 0.2576, 0.8492], ["Se", "4a", 0.1034, 0.0794, 0.2161]]}}, "measured": ["Measured at 298 K: a = 6.707 Å, b = 7.067 Å and c = 18.334 Å (Martin and Dorhout, Inorganic Chemistry, 2003; COD 4310304). The relaxed volume is 0.7% smaller. In the measured cell, the relaxed fractional coordinates put every atom within 0.06 Å of its measured place."], "notes_on_the_results": {"notes": ["Relaxed CsSmGeSe₄: space group P2_12_12_1, 28 atoms in the primitive cell, 30.81 Å³ per atom, 5.17 g/cm³", "Neighbours: Cs has 10 Se at 3.48 to 4.54 Å and 3 Ge (1 at 4.02, 1 at 4.46 and 1 at 4.58 Å) [1 more Se at 4.80 Å]. Sm has 7 Se at 2.95 to 3.11 Å. Ge has 4 Se at 2.35 to 2.39 Å [GeSe₄ tetrahedron, angles 102 to 116°]. Se1 has 1 Ge at 2.39 Å, 2 Sm at 3.03 Å and 3 Cs (1 at 3.71, 1 at 4.04 and 1 at 4.54 Å). Se2 has 1 Ge at 2.35 Å, 1 Sm at 3.00 Å and 4 Cs (3 at 3.60 to 3.75 and 1 at 4.34 Å). Se3 has 1 Ge at 2.38 Å, 2 Sm at 2.99 and 3.00 Å and 2 Cs at 3.77 and 3.85 Å. Se4 has 1 Ge at 2.37 Å, 2 Sm at 2.95 and 3.11 Å and 1 Cs at 3.48 Å. The shortest Sm–Ge distance is 3.51 Å.", "DFT ends in this structure both from the starting structure and from a learned potential's guess.", "Formation energy: −1.171 eV per atom, from bcc Cs (space group Im-3m), rhombohedral Sm (space group R-3m), Ge (space group Fd-3m) and trigonal Se (space group P3_121).", "Holding 4f in the core can leave false steps in formation energy against La and Lu, which keep it in the valence. We haven't measured them in vdW-DF3-opt2. A frozen 4f shell overstates the lanthanides' contraction. In our r²SCAN tests against measured cells, insulators' volumes were typically 2% too large with Pr or Nd and 1 to 2% too small with Dy to Tm, against 0.5% too large with Y, La or Lu. Sm's empty 4f level may really lie below the conduction band, and narrow the gap.", "Magnetism: no moments survive from a start with parallel spins. Sm's 4f moment is left out, since its 4f electrons are held in the core.", "Band gap (vdW-DF3-opt2): 1.51 eV, indirect, from Γ to the zone-boundary point k = (0.5, 0, 0). The least direct gap is 1.56 eV, at Γ. Here k is in the reciprocal axes of the conventional cell."]}, "run_times": {"this_calculation": ["The learned potential PET-OMat, first guess at the structure, which DFT may not use (28 atoms): 8 s on 4 vCPUs (AMD EPYC).", "VASP, vdW-DF3-opt2 single point, 3 runs (28 atoms): from 1.8 min (9 k-points, spin-polarised, light settings) to 2.6 min (36 k-points) on 32 vCPUs, summing to 6.5 min.", "The learned potential PET-OMat, finite-difference Hessian to precondition DFT's relaxation, 2 runs (28 atoms): 13 to 15 s each on 4 vCPUs (AMD EPYC).", "VASP, vdW-DF3-opt2 relaxation, 2 runs (28 atoms, 9 k-points): 5.2 min (4 steps) and 5.6 min (5 steps) on 32 vCPUs.", "VASP, vdW-DF3-opt2 single point with band energies (28 atoms, 12 k-points, bands at 49 k-points): 7.5 min on 32 vCPUs (Intel Xeon).", "Together these used 13 vCPU-hours."]}}